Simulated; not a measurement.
{"series": "dissociative adsorption, as the cover of the other sites changes (reaction: H₂O(g) → OH* + H*; crystal: Ge; face: (001)-2×1; at the two atoms of one dimer (bare Ge and bare Ge))", "what_changes": "the cover of the other sites", "about": "These values are gathered from the members' own records, and the series may have further members that aren't given here. A pair of members is compared in the methods that have both. The methods disagree on it if two put it in opposite orders, each by more than any stated margin, and it's otherwise too close to tell if one is within that margin. Signs are counted likewise. A percentage is null where the mean size is within the margin. Agreement between methods doesn't show that they're right.", "quantities": [{"quantity": "the barrier from the lowest earlier minimum on the surface to the saddle, in eV", "methods_and_checks": [{"for": ["Cl", "H"], "about": "Plane-wave PAW DFT on slabs in the DFT code, with no zero-point terms. A learned potential proposed the structures, r²SCAN+rVV10 converged them, and any other method is a single point on those. This sort of step missed our check against measurements. Against 3 measured activation energies of hydrides' and HCl's sticking on Si(001) and Ge(001), with zero-point terms added and the lowest of our mechanisms for each, r²SCAN+rVV10 was off by 0.33 eV on average (98% of their mean size), and too low in each. On the same structures the error was 0.26 eV (77%) in HSE06-D3(BJ), 0.21 eV (62%) in rev-vdW-DF2, 0.19 eV (57%) in RPBE. An apparent activation energy of sticking is only a rough measure of the saddle's energy from the gas. RPBE has no dispersion term, so can put a state that dispersion binds, as it does a large adsorbed molecule, far too high. The methods' agreement is therefore also counted without it. A value “on a cluster” is a hybrid's on the slab, corrected to the named method on a cluster that is cut from it, and so isn't independent of that hybrid's."}, {"for": ["none"], "about": "Plane-wave PAW DFT on slabs in the DFT code, with no zero-point terms. A learned potential proposed the structures, r²SCAN+rVV10 converged them, and any other method is a single point on those. This sort of step missed our check against measurements. Against 3 measured activation energies of hydrides' and HCl's sticking on Si(001) and Ge(001), with zero-point terms added and the lowest of our mechanisms for each, r²SCAN+rVV10 was off by 0.33 eV on average (98% of their mean size), and too low in each. On the same structures the error was 0.26 eV (77%) in HSE06-D3(BJ), 0.21 eV (62%) in rev-vdW-DF2, 0.19 eV (57%) in RPBE. An apparent activation energy of sticking is only a rough measure of the saddle's energy from the gas. RPBE has no dispersion term, so can put a state that dispersion binds, as it does a large adsorbed molecule, far too high. The methods' agreement is therefore also counted without it."}], "members": [{"member": "Cl", "r²SCAN+rVV10": 1.13, "HSE06-D3(BJ)": 1.29, "rev-vdW-DF2": 1.3, "RPBE": 1.29, "ωB97M-V on a cluster": 1.41}, {"member": "H", "r²SCAN+rVV10": 0.67, "HSE06-D3(BJ)": 0.81, "rev-vdW-DF2": 0.75, "RPBE": 0.83, "ωB97M-V on a cluster": 0.92}, {"member": "none", "r²SCAN+rVV10": 0.79, "HSE06-D3(BJ)": 0.94, "rev-vdW-DF2": 0.83, "RPBE": 0.91}], "agreement": {"margin": 0.03, "all methods but RPBE and ωB97M-V on a cluster": {"on_each_member's_sign": {"agree": 3, "disagree": 0}, "on_each_pair's_order": {"agree": 3, "disagree": 0}}, "all methods": {"on_each_member's_sign": {"agree": 3, "disagree": 0}, "on_each_pair's_order": {"agree": 3, "disagree": 0}}, "HSE06-D3(BJ) against r²SCAN+rVV10": {"on_each_member's_sign": {"agree": 3, "disagree": 0}, "on_each_pair's_order": {"agree": 3, "disagree": 0}, "mean_difference": 0.15, "mean_absolute_difference_as_percent_of_the_mean_size": 17.4, "mean_absolute_difference_in_changes_between_members_as_percent_of_their_mean_size": 4.3}, "rev-vdW-DF2 against r²SCAN+rVV10": {"on_each_member's_sign": {"agree": 3, "disagree": 0}, "on_each_pair's_order": {"agree": 3, "disagree": 0}, "mean_difference": 0.0967, "mean_absolute_difference_as_percent_of_the_mean_size": 11.2, "mean_absolute_difference_in_changes_between_members_as_percent_of_their_mean_size": 28.3}, "RPBE against r²SCAN+rVV10": {"on_each_member's_sign": {"agree": 3, "disagree": 0}, "on_each_pair's_order": {"agree": 3, "disagree": 0}, "mean_difference": 0.147, "mean_absolute_difference_as_percent_of_the_mean_size": 17.0, "mean_absolute_difference_in_changes_between_members_as_percent_of_their_mean_size": 8.7}, "ωB97M-V on a cluster against r²SCAN+rVV10": {"on_each_member's_sign": {"agree": 2, "disagree": 0}, "on_each_pair's_order": {"agree": 1, "disagree": 0}, "mean_difference": 0.265, "mean_absolute_difference_as_percent_of_the_mean_size": 29.4, "mean_absolute_difference_in_changes_between_members_as_percent_of_their_mean_size": 6.5}}}, {"quantity": "the largest rise on the whole way from the reactants to the products, any desorption included, in eV", "methods_and_checks": [{"for": ["Cl", "H"], "about": "Plane-wave PAW DFT on slabs in the DFT code, with no zero-point terms. A learned potential proposed the structures, r²SCAN+rVV10 converged them, and any other method is a single point on those. This sort of step missed our check against measurements. Against 3 measured activation energies of hydrides' and HCl's sticking on Si(001) and Ge(001), with zero-point terms added and the lowest of our mechanisms for each, r²SCAN+rVV10 was off by 0.33 eV on average (98% of their mean size), and too low in each. On the same structures the error was 0.26 eV (77%) in HSE06-D3(BJ), 0.21 eV (62%) in rev-vdW-DF2, 0.19 eV (57%) in RPBE. An apparent activation energy of sticking is only a rough measure of the saddle's energy from the gas. RPBE has no dispersion term, so can put a state that dispersion binds, as it does a large adsorbed molecule, far too high. The methods' agreement is therefore also counted without it. A value “on a cluster” is a hybrid's on the slab, corrected to the named method on a cluster that is cut from it, and so isn't independent of that hybrid's."}, {"for": ["none"], "about": "Plane-wave PAW DFT on slabs in the DFT code, with no zero-point terms. A learned potential proposed the structures, r²SCAN+rVV10 converged them, and any other method is a single point on those. This sort of step missed our check against measurements. Against 3 measured activation energies of hydrides' and HCl's sticking on Si(001) and Ge(001), with zero-point terms added and the lowest of our mechanisms for each, r²SCAN+rVV10 was off by 0.33 eV on average (98% of their mean size), and too low in each. On the same structures the error was 0.26 eV (77%) in HSE06-D3(BJ), 0.21 eV (62%) in rev-vdW-DF2, 0.19 eV (57%) in RPBE. An apparent activation energy of sticking is only a rough measure of the saddle's energy from the gas. RPBE has no dispersion term, so can put a state that dispersion binds, as it does a large adsorbed molecule, far too high. The methods' agreement is therefore also counted without it."}], "members": [{"member": "Cl", "r²SCAN+rVV10": 1.13, "HSE06-D3(BJ)": 1.29, "rev-vdW-DF2": 1.3, "RPBE": 1.29, "ωB97M-V on a cluster": 1.41}, {"member": "H", "r²SCAN+rVV10": 0.67, "HSE06-D3(BJ)": 0.81, "rev-vdW-DF2": 0.75, "RPBE": 0.83, "ωB97M-V on a cluster": 0.92}, {"member": "none", "r²SCAN+rVV10": 0.79, "HSE06-D3(BJ)": 0.94, "rev-vdW-DF2": 0.83, "RPBE": 0.91}], "agreement": {"margin": 0.03, "all methods but RPBE and ωB97M-V on a cluster": {"on_each_member's_sign": {"agree": 3, "disagree": 0}, "on_each_pair's_order": {"agree": 3, "disagree": 0}}, "all methods": {"on_each_member's_sign": {"agree": 3, "disagree": 0}, "on_each_pair's_order": {"agree": 3, "disagree": 0}}, "HSE06-D3(BJ) against r²SCAN+rVV10": {"on_each_member's_sign": {"agree": 3, "disagree": 0}, "on_each_pair's_order": {"agree": 3, "disagree": 0}, "mean_difference": 0.15, "mean_absolute_difference_as_percent_of_the_mean_size": 17.4, "mean_absolute_difference_in_changes_between_members_as_percent_of_their_mean_size": 4.3}, "rev-vdW-DF2 against r²SCAN+rVV10": {"on_each_member's_sign": {"agree": 3, "disagree": 0}, "on_each_pair's_order": {"agree": 3, "disagree": 0}, "mean_difference": 0.0967, "mean_absolute_difference_as_percent_of_the_mean_size": 11.2, "mean_absolute_difference_in_changes_between_members_as_percent_of_their_mean_size": 28.3}, "RPBE against r²SCAN+rVV10": {"on_each_member's_sign": {"agree": 3, "disagree": 0}, "on_each_pair's_order": {"agree": 3, "disagree": 0}, "mean_difference": 0.147, "mean_absolute_difference_as_percent_of_the_mean_size": 17.0, "mean_absolute_difference_in_changes_between_members_as_percent_of_their_mean_size": 8.7}, "ωB97M-V on a cluster against r²SCAN+rVV10": {"on_each_member's_sign": {"agree": 2, "disagree": 0}, "on_each_pair's_order": {"agree": 1, "disagree": 0}, "mean_difference": 0.265, "mean_absolute_difference_as_percent_of_the_mean_size": 29.4, "mean_absolute_difference_in_changes_between_members_as_percent_of_their_mean_size": 6.5}}}, {"quantity": "the saddle's energy from the gas, in eV", "methods_and_checks": [{"for": ["Cl", "H"], "about": "Plane-wave PAW DFT on slabs in the DFT code, with no zero-point terms. A learned potential proposed the structures, r²SCAN+rVV10 converged them, and any other method is a single point on those. This sort of step missed our check against measurements. Against 3 measured activation energies of hydrides' and HCl's sticking on Si(001) and Ge(001), with zero-point terms added and the lowest of our mechanisms for each, r²SCAN+rVV10 was off by 0.33 eV on average (98% of their mean size), and too low in each. On the same structures the error was 0.26 eV (77%) in HSE06-D3(BJ), 0.21 eV (62%) in rev-vdW-DF2, 0.19 eV (57%) in RPBE. An apparent activation energy of sticking is only a rough measure of the saddle's energy from the gas. RPBE has no dispersion term, so can put a state that dispersion binds, as it does a large adsorbed molecule, far too high. The methods' agreement is therefore also counted without it. A value “on a cluster” is a hybrid's on the slab, corrected to the named method on a cluster that is cut from it, and so isn't independent of that hybrid's."}, {"for": ["none"], "about": "Plane-wave PAW DFT on slabs in the DFT code, with no zero-point terms. A learned potential proposed the structures, r²SCAN+rVV10 converged them, and any other method is a single point on those. This sort of step missed our check against measurements. Against 3 measured activation energies of hydrides' and HCl's sticking on Si(001) and Ge(001), with zero-point terms added and the lowest of our mechanisms for each, r²SCAN+rVV10 was off by 0.33 eV on average (98% of their mean size), and too low in each. On the same structures the error was 0.26 eV (77%) in HSE06-D3(BJ), 0.21 eV (62%) in rev-vdW-DF2, 0.19 eV (57%) in RPBE. An apparent activation energy of sticking is only a rough measure of the saddle's energy from the gas. RPBE has no dispersion term, so can put a state that dispersion binds, as it does a large adsorbed molecule, far too high. The methods' agreement is therefore also counted without it."}], "members": [{"member": "Cl", "r²SCAN+rVV10": -0.04, "HSE06-D3(BJ)": 0.19, "rev-vdW-DF2": 0.23, "RPBE": 0.61, "ωB97M-V on a cluster": 0.22}, {"member": "H", "r²SCAN+rVV10": 0.07, "HSE06-D3(BJ)": 0.27, "rev-vdW-DF2": 0.28, "RPBE": 0.62, "ωB97M-V on a cluster": 0.29}, {"member": "none", "r²SCAN+rVV10": 0.14, "HSE06-D3(BJ)": 0.37, "rev-vdW-DF2": 0.35, "RPBE": 0.72}], "agreement": {"margin": 0.03, "all methods but RPBE and ωB97M-V on a cluster": {"on_each_member's_sign": {"agree": 2, "disagree": 1}, "on_each_pair's_order": {"agree": 3, "disagree": 0}}, "all methods": {"on_each_member's_sign": {"agree": 2, "disagree": 1}, "on_each_pair's_order": {"agree": 2, "disagree": 0, "too_close_to_tell": 1}}, "HSE06-D3(BJ) against r²SCAN+rVV10": {"on_each_member's_sign": {"agree": 2, "disagree": 1}, "on_each_pair's_order": {"agree": 3, "disagree": 0}, "mean_difference": 0.22, "mean_absolute_difference_as_percent_of_the_mean_size": 264.0, "mean_absolute_difference_in_changes_between_members_as_percent_of_their_mean_size": 16.7}, "rev-vdW-DF2 against r²SCAN+rVV10": {"on_each_member's_sign": {"agree": 2, "disagree": 1}, "on_each_pair's_order": {"agree": 3, "disagree": 0}, "mean_difference": 0.23, "mean_absolute_difference_as_percent_of_the_mean_size": 276.0, "mean_absolute_difference_in_changes_between_members_as_percent_of_their_mean_size": 33.3}, "RPBE against r²SCAN+rVV10": {"on_each_member's_sign": {"agree": 2, "disagree": 1}, "on_each_pair's_order": {"agree": 2, "disagree": 0, "too_close_to_tell": 1}, "mean_difference": 0.593, "mean_absolute_difference_as_percent_of_the_mean_size": 712.0, "mean_absolute_difference_in_changes_between_members_as_percent_of_their_mean_size": 55.6}, "ωB97M-V on a cluster against r²SCAN+rVV10": {"on_each_member's_sign": {"agree": 1, "disagree": 1}, "on_each_pair's_order": {"agree": 1, "disagree": 0}, "mean_difference": 0.24, "mean_absolute_difference_as_percent_of_the_mean_size": 436.4, "mean_absolute_difference_in_changes_between_members_as_percent_of_their_mean_size": 36.4}}}, {"quantity": "the adsorption energy, in eV", "methods_and_checks": [{"for": ["Cl", "H"], "about": "Plane-wave PAW DFT on slabs in the DFT code, with no zero-point terms. A learned potential proposed the structures, r²SCAN+rVV10 converged them, and any other method is a single point on those. This sort of step missed our check against measurements. Against 3 measured activation energies of hydrides' and HCl's sticking on Si(001) and Ge(001), with zero-point terms added and the lowest of our mechanisms for each, r²SCAN+rVV10 was off by 0.33 eV on average (98% of their mean size), and too low in each. On the same structures the error was 0.26 eV (77%) in HSE06-D3(BJ), 0.21 eV (62%) in rev-vdW-DF2, 0.19 eV (57%) in RPBE. An apparent activation energy of sticking is only a rough measure of the saddle's energy from the gas. RPBE has no dispersion term, so can put a state that dispersion binds, as it does a large adsorbed molecule, far too high. The methods' agreement is therefore also counted without it. A value “on a cluster” is a hybrid's on the slab, corrected to the named method on a cluster that is cut from it, and so isn't independent of that hybrid's."}, {"for": ["none"], "about": "Plane-wave PAW DFT on slabs in the DFT code, with no zero-point terms. A learned potential proposed the structures, r²SCAN+rVV10 converged them, and any other method is a single point on those. This sort of step missed our check against measurements. Against 3 measured activation energies of hydrides' and HCl's sticking on Si(001) and Ge(001), with zero-point terms added and the lowest of our mechanisms for each, r²SCAN+rVV10 was off by 0.33 eV on average (98% of their mean size), and too low in each. On the same structures the error was 0.26 eV (77%) in HSE06-D3(BJ), 0.21 eV (62%) in rev-vdW-DF2, 0.19 eV (57%) in RPBE. An apparent activation energy of sticking is only a rough measure of the saddle's energy from the gas. RPBE has no dispersion term, so can put a state that dispersion binds, as it does a large adsorbed molecule, far too high. The methods' agreement is therefore also counted without it."}], "members": [{"member": "Cl", "r²SCAN+rVV10": -1.17, "HSE06-D3(BJ)": -1.1, "rev-vdW-DF2": -1.08, "RPBE": -0.68, "ωB97M-V on a cluster": -1.19}, {"member": "H", "r²SCAN+rVV10": -0.61, "HSE06-D3(BJ)": -0.55, "rev-vdW-DF2": -0.48, "RPBE": -0.21, "ωB97M-V on a cluster": -0.63}, {"member": "none", "r²SCAN+rVV10": -0.65, "HSE06-D3(BJ)": -0.57, "rev-vdW-DF2": -0.48, "RPBE": -0.19}], "agreement": {"margin": 0.03, "all methods but RPBE and ωB97M-V on a cluster": {"on_each_member's_sign": {"agree": 3, "disagree": 0}, "on_each_pair's_order": {"agree": 2, "disagree": 0, "too_close_to_tell": 1}}, "all methods": {"on_each_member's_sign": {"agree": 3, "disagree": 0}, "on_each_pair's_order": {"agree": 2, "disagree": 0, "too_close_to_tell": 1}}, "HSE06-D3(BJ) against r²SCAN+rVV10": {"on_each_member's_sign": {"agree": 3, "disagree": 0}, "on_each_pair's_order": {"agree": 2, "disagree": 0, "too_close_to_tell": 1}, "mean_difference": 0.07, "mean_absolute_difference_as_percent_of_the_mean_size": 8.6, "mean_absolute_difference_in_changes_between_members_as_percent_of_their_mean_size": 3.6}, "rev-vdW-DF2 against r²SCAN+rVV10": {"on_each_member's_sign": {"agree": 3, "disagree": 0}, "on_each_pair's_order": {"agree": 2, "disagree": 0, "too_close_to_tell": 1}, "mean_difference": 0.13, "mean_absolute_difference_as_percent_of_the_mean_size": 16.0, "mean_absolute_difference_in_changes_between_members_as_percent_of_their_mean_size": 14.3}, "RPBE against r²SCAN+rVV10": {"on_each_member's_sign": {"agree": 3, "disagree": 0}, "on_each_pair's_order": {"agree": 2, "disagree": 0, "too_close_to_tell": 1}, "mean_difference": 0.45, "mean_absolute_difference_as_percent_of_the_mean_size": 55.6, "mean_absolute_difference_in_changes_between_members_as_percent_of_their_mean_size": 16.1}, "ωB97M-V on a cluster against r²SCAN+rVV10": {"on_each_member's_sign": {"agree": 2, "disagree": 0}, "on_each_pair's_order": {"agree": 1, "disagree": 0}, "mean_difference": -0.02, "mean_absolute_difference_as_percent_of_the_mean_size": 2.2, "mean_absolute_difference_in_changes_between_members_as_percent_of_their_mean_size": 0.0}}}, {"quantity": "the reaction energy, in eV", "methods_and_checks": [{"for": ["Cl", "H"], "about": "Plane-wave PAW DFT on slabs in the DFT code, with no zero-point terms. A learned potential proposed the structures, r²SCAN+rVV10 converged them, and any other method is a single point on those. This sort of step missed our check against measurements. Against 3 measured activation energies of hydrides' and HCl's sticking on Si(001) and Ge(001), with zero-point terms added and the lowest of our mechanisms for each, r²SCAN+rVV10 was off by 0.33 eV on average (98% of their mean size), and too low in each. On the same structures the error was 0.26 eV (77%) in HSE06-D3(BJ), 0.21 eV (62%) in rev-vdW-DF2, 0.19 eV (57%) in RPBE. An apparent activation energy of sticking is only a rough measure of the saddle's energy from the gas. RPBE has no dispersion term, so can put a state that dispersion binds, as it does a large adsorbed molecule, far too high. The methods' agreement is therefore also counted without it. A value “on a cluster” is a hybrid's on the slab, corrected to the named method on a cluster that is cut from it, and so isn't independent of that hybrid's."}, {"for": ["none"], "about": "Plane-wave PAW DFT on slabs in the DFT code, with no zero-point terms. A learned potential proposed the structures, r²SCAN+rVV10 converged them, and any other method is a single point on those. This sort of step missed our check against measurements. Against 3 measured activation energies of hydrides' and HCl's sticking on Si(001) and Ge(001), with zero-point terms added and the lowest of our mechanisms for each, r²SCAN+rVV10 was off by 0.33 eV on average (98% of their mean size), and too low in each. On the same structures the error was 0.26 eV (77%) in HSE06-D3(BJ), 0.21 eV (62%) in rev-vdW-DF2, 0.19 eV (57%) in RPBE. An apparent activation energy of sticking is only a rough measure of the saddle's energy from the gas. RPBE has no dispersion term, so can put a state that dispersion binds, as it does a large adsorbed molecule, far too high. The methods' agreement is therefore also counted without it."}], "members": [{"member": "Cl", "r²SCAN+rVV10": -1.43, "HSE06-D3(BJ)": -1.27, "rev-vdW-DF2": -0.98, "RPBE": -0.69, "ωB97M-V on a cluster": -1.4}, {"member": "H", "r²SCAN+rVV10": -1.42, "HSE06-D3(BJ)": -1.28, "rev-vdW-DF2": -1.02, "RPBE": -0.77, "ωB97M-V on a cluster": -1.42}, {"member": "none", "r²SCAN+rVV10": -1.27, "HSE06-D3(BJ)": -1.1, "rev-vdW-DF2": -0.89, "RPBE": -0.62}], "agreement": {"margin": 0.03, "all methods but RPBE and ωB97M-V on a cluster": {"on_each_member's_sign": {"agree": 3, "disagree": 0}, "on_each_pair's_order": {"agree": 2, "disagree": 0, "too_close_to_tell": 1}}, "all methods": {"on_each_member's_sign": {"agree": 3, "disagree": 0}, "on_each_pair's_order": {"agree": 2, "disagree": 0, "too_close_to_tell": 1}}, "HSE06-D3(BJ) against r²SCAN+rVV10": {"on_each_member's_sign": {"agree": 3, "disagree": 0}, "on_each_pair's_order": {"agree": 2, "disagree": 0, "too_close_to_tell": 1}, "mean_difference": 0.157, "mean_absolute_difference_as_percent_of_the_mean_size": 11.4, "mean_absolute_difference_in_changes_between_members_as_percent_of_their_mean_size": 18.8}, "rev-vdW-DF2 against r²SCAN+rVV10": {"on_each_member's_sign": {"agree": 3, "disagree": 0}, "on_each_pair's_order": {"agree": 2, "disagree": 0, "too_close_to_tell": 1}, "mean_difference": 0.41, "mean_absolute_difference_as_percent_of_the_mean_size": 29.9, "mean_absolute_difference_in_changes_between_members_as_percent_of_their_mean_size": 43.7}, "RPBE against r²SCAN+rVV10": {"on_each_member's_sign": {"agree": 3, "disagree": 0}, "on_each_pair's_order": {"agree": 2, "disagree": 0, "too_close_to_tell": 1}, "mean_difference": 0.68, "mean_absolute_difference_as_percent_of_the_mean_size": 49.5, "mean_absolute_difference_in_changes_between_members_as_percent_of_their_mean_size": 56.3}, "ωB97M-V on a cluster against r²SCAN+rVV10": {"on_each_member's_sign": {"agree": 2, "disagree": 0}, "on_each_pair's_order": {"agree": 0, "disagree": 0, "too_close_to_tell": 1}, "mean_difference": 0.015, "mean_absolute_difference_as_percent_of_the_mean_size": 1.1, "mean_absolute_difference_in_changes_between_members_as_percent_of_their_mean_size": null}}}]}